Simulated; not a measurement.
{"formula": "Ti3N2", "space_group": "R-3m", "property": "optical response and colour of a metal", "method": {"name": "r²SCAN", "program": "dft", "known_error": "In our tests on 21 metals, its reflectance near 633 nm missed the measured one by 4 percentage points in the median, but by 19 to 28 in copper, TiN and AuAl₂, and in an earlier test by 38 in VN."}, "notes": ["The spectrum is that of independent particles, without local fields or spin–orbit coupling. The free electrons' damping isn't calculated, but taken as 0.1 eV. The transitions between bands are smeared by 0.1 eV, and their lifetimes, which would smooth peaks and dips, are left out.", "A reflectance is a flat surface's at normal incidence, and the colour is that of its mirror reflection in daylight. They and ε are means over polarisations. The film is free-standing and has that mean ε, and the sunlight is AM1.5G. The sphere is far smaller than the wavelength, and a value for a range is a mean over photon energy.", "The lowest plasmon is taken as the first energy at which ε₁ rises through zero with an ε₂ under 2, or under 5 if that zero is sharp. The strongest peak of energy loss can lie far higher. Over 8 eV ε₁ often grazes zero, so the plasmon can be many eV wide, and another zero could have counted. Its energy hasn't been tested against measurement."], "values": {"unscreened_plasma_energy_of_free_electrons_eV": 2.83, "least_unscreened_plasma_energy_over_polarisations_eV": 2.53, "polarisation_of_plasmon_and_onset": "along c", "lowest_plasmon_eV": 13.21, "interband_onset_eV": null, "reflectance_percent": {"450 nm": 51, "550 nm": 58, "633 nm": 58, "650 nm": 57}, "permittivity_at_633_nm": {"ε1": -2.3, "ε2": 22}, "interband_ε2": {"0.5 eV": 71, "0.75 eV": 45, "1 eV": 37, "1.25 eV": 34, "1.5 eV": 30, "2 eV": 22, "3 eV": 11, "5 eV": 5.6}, "plasmonic_quality_−ε1/ε2_at_633_nm": 0.1, "colour_CIELAB": {"L*": 80, "a*": -1, "b*": 6, "C*": 6}, "sunlight_absorbed_by_an_opaque_piece_percent": 41, "daylight_through_a_10_nm_film_percent": 24, "width_of_hyperbolic_range_eV": 0.0, "absorption_of_a_small_sphere_in_water_um2_per_um3": {"400 to 700 nm": 19, "700 to 1350 nm": 4.5}, "mean_interband_ε2_from_800_to_2500_nm": 41}, "structure": {"cell": {"a": 2.997, "c": 21.503}, "sites": [["Ti", "3a", 0, 0, 0], ["Ti", "6c", 0, 0, 0.2221], ["N", "6c", 0, 0, 0.391]], "relaxed_in": "r²SCAN", "starting_structure": "a guess, made by putting other elements into another crystal's structure, and relaxing or resizing it with learned potentials"}, "ground_state": {"method": "r²SCAN", "program": "dft", "energy_above_hull_meV_per_atom": 10, "magnetic_order": "none"}, "notes_on_the_results": {"notes": ["The free electrons' plasma energy is 2.83 eV (2.5 across c and 3.4 along c). The plasmon is given for light polarised along c, where the crystal conducts best. That polarisation's ε₁ first rises through zero at 3.43 eV, but with an ε₂ of 7.0 that is too damped to count as a plasmon. The lowest zero that is sharp, or has little loss, is the plasmon at 13.21 eV.", "Up to 8 eV, the mean ε₂ of the transitions between bands has local peaks of 11 at 4.0 eV and 7.8 at 5.8 eV. For light polarised along c, the ε₂ of the transitions between bands is already over 1 at 0.3 eV, the lowest energy that is looked at, so no onset is given. A clear window, in which it stays under 1 just above the plasmon, is looked for only where the plasmon lies under 5 eV.", "Between 0.5 and 5 eV, a small sphere of it in water absorbs with its most prominent peak at 4.92 eV, where its cross-section for each volume is 68 μm² per μm³ and ε is −0.27 + 5.2i. The sphere's plasmon needs ε₁ near −3.5 and a small ε₂.", "From 0.41 eV to 1.64 eV, ε₁ is negative for one polarisation and positive for another, and that is the widest of several such stretches. But to count as hyperbolic it has to be larger in size than ε₂ in both, and no such range is 0.05 eV wide. Within that stretch it comes nearest at 0.90 eV, where ε is 7.0 + 37i across c and −7.7 + 42i along c."]}, "run_times": {"this_property": ["r²SCAN single point with independent-particle optics (5 atoms, 1,058 k-points, 34 empty bands): 31 min on 4 vCPUs (AMD EPYC)."]}}